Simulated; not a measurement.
{"material": "I4₁/amd Mo₂N(101) on R-3m PtCoO₂(0001)", "family": "joints between two conductors", "design": {"substrate": "PtCoO2", "film": "Mo2N", "fit": 1}, "method": "One abrupt interface between two stoichiometric slabs in vacuum, at 0 K, with the film strained to the substrate. Indices are on the axes of each space group's standard setting. Each crystal was relaxed beforehand in r²SCAN+rVV10 in VASP. The learned potential PET-MAD ranked its faces and endings, and with D3 chose the arrangement, and but for magnetic metals and some other magnets set the film's thinning and inner displacements and each slab's far face, which DFT holds as they are. r²SCAN+rVV10 in our DFT code (PAW, 480 eV, dipole correction) relaxed up to 6 Å on each side of the interface, and the same atoms of each slab alone, for up to three pairs of endings. The values are those of the pair with the highest work of separation less the cost of its two cuts, which is the potential's less what the bare slabs gain in DFT.", "check_against_measurements": {"summary": "The works were compared with published values for 30 pairs. The 6 pairs of solid elements, whose values rest on estimated surface energies, were 0.27 J/m² off (root mean square), but the 24 of a metal on a carbide, nitride or boride, mostly measured as liquid drops and then raised by 28% (the median by which the solid metals' calculated surface energies exceed their liquids' measured surface tensions), were 1.3 J/m² too high on average, and their differences hardly beat predicting none (1.15 against 1.26 J/m²). The work functions of 41 faces, nearly all of elements, were 0.31 eV off, and 0.11 eV too low on average. Works between other compounds, and the distance, are unchecked. About a fifth of the library was added after this comparison: most of its magnets, ordered alloys and semimetals, every crystal of over 24 atoms, and those with Pr, Nd or a noble gas.", "properties": {"work of separation": {"bar": "missed, with an error in a change of 1.18 J/m², against a bar of 0.45 and 1.44 for predicting no change", "least_change_taken_as_resolved": "1.45 J/m²"}, "contact potential": {"bar": "missed, with an error in a change of 0.41 eV, against a bar of 0.30 and 0.82 for predicting no change", "least_change_taken_as_resolved": "0.45 eV"}}}, "warnings": ["Nothing tests how far the two crystals would react in time, or whether this interface could be grown. Other faces, endings or oxygen contents can give very different values."], "substrate": {"formula": "PtCoO2", "space_group": "R-3m", "lattice_lengths_A": [2.815, 2.815, 17.819], "face": "(0001)", "cells_in_the_ending": 1, "outer_planes_before_relaxing": "Pt, O at 2.0 Å, Co at 3.0 Å", "on_the_relaxed_bare_face": "each element's outermost atom lies at a depth of 0.0 Å for Pt, 2.0 Å for O and 3.0 Å for Co", "bare_work_function_eV": 5.27}, "film": {"formula": "Mo2N", "space_group": "I4_1/amd", "lattice_lengths_A": [4.255, 4.255, 7.913], "face": "(101)", "cells_in_the_ending": 1, "outer_planes_before_relaxing": "Mo, Mo at 0.8 Å, MoN at 1.8 Å, MoN at 2.8 Å", "on_the_relaxed_bare_face": "each element's outermost atom lies at a depth of 0.0 Å for Mo and 1.2 Å for N", "note": "The lattice lengths are the unstrained crystal's, and the bare levels the strained film's.", "bare_work_function_eV": 3.56}, "fit": "3 cells of Mo₂N(101) on 8 of PtCoO₂(0001), with [11-1] along [10-10], in 54.9 Å² and 136 atoms; the film is strained by +0.0% and −4.2% in the plane and +2.5% along its normal", "values": {"work_of_separation_J_per_m2": 6.54, "shortest_distance_across_A": 2.43, "contact_potential_eV": -1.71}, "standard_errors": {}, "definitions": {"work_of_separation_J_per_m2": "The energy to part the interface into two relaxed slabs, with the film still strained.", "shortest_distance_across_A": "The shortest distance between an atom of the substrate and one of the film.", "contact_potential_eV": "The film's work function less the substrate's, on the bare faces that join."}, "search": ["the learned potential PET-MAD, with D3's dispersion, relaxed 96 placings of 6 pairs of endings, and has a work of separation of 6.71 J/m² for this one", "PtCoO₂ ends, before relaxing and in one cell of its face, in Pt, O at 2.0 Å, Co at 3.0 Å", "Mo₂N ends, before relaxing and in one cell of its face, in Mo, Mo at 0.8 Å, MoN at 1.8 Å, MoN at 2.8 Å"], "other_endings": ["in the same DFT with Mo₂N ending in MoN, Mo at 1.0 Å, Mo at 1.8 Å, MoN at 2.8 Å, which ranks 1.25 J/m² behind: contact potential −1.34 eV and work of separation 4.98 J/m², with a bare work function of 3.93 eV for Mo₂N and N–Pt nearest across (its joined cell's furthest atom, of Mo, moved 0.52 Å)"], "bonding": "shortest distance across 2.43 Å (Mo–Pt, the film's atom first); contacts within 1.17 times their covalent radii and 0.7 Å of both atoms' shortest: Mo–Pt 32.8 per nm² at 2.43–3.07 Å", "structure": {"cell_A": [[0.0, 4.876, 0.0], [-11.261, 0.0, 0.0], [0.0, 0.0, 40.32]], "symbols": "O Co O Pt O Co O Pt O Co O Pt O Co O Pt O Co O Pt O Co O Pt O Co O Pt O Co O Pt O Co O Pt O Co O Pt O Co O Pt O Co O Pt O Co O Pt O Co O Pt O Co O Pt O Co O Pt Mo N N Mo Mo Mo Mo N N Mo Mo Mo Mo N N Mo Mo Mo Mo N N Mo Mo Mo Mo N N Mo Mo Mo Mo N N Mo Mo Mo Mo N N Mo Mo Mo Mo N N Mo Mo Mo Mo N N Mo Mo Mo Mo N N Mo Mo Mo Mo N N Mo Mo Mo Mo N N Mo Mo Mo", "substrate_atoms": 64, "positions_from_the_learned_potential_A": [[-7.04, 0.81, 7.21], [-8.44, 1.62, 8.08], [-9.85, 2.44, 9.07], [-9.85, 2.44, 11.04], [-9.85, 2.43, 13.05], [-7.04, 0.82, 14.0], [-8.45, 1.59, 14.97], [-8.58, 1.43, 17.15], [-8.44, 3.25, 7.21], [-9.85, 4.06, 8.08], [-11.26, 4.87, 9.07], [-0.0, 4.88, 11.04], [-11.26, 4.87, 13.04], [-8.45, 3.24, 14.01], [-9.84, 4.05, 14.98], [-9.79, 3.81, 17.14], [-4.22, 0.81, 7.21], [-5.63, 1.62, 8.08], [-7.04, 2.44, 9.07], [-7.04, 2.44, 11.04], [-7.04, 2.44, 13.04], [-4.23, 0.82, 14.01], [-5.64, 1.66, 14.97], [-5.73, 1.74, 17.14], [-5.63, 3.25, 7.21], [-7.04, 4.06, 8.08], [-8.44, 4.87, 9.07], [-8.45, 4.88, 11.04], [-8.45, 4.87, 13.05], [-5.63, 3.26, 14.0], [-7.03, 4.07, 14.94], [-6.91, 4.23, 17.03], [-1.41, 0.81, 7.21], [-2.81, 1.62, 8.08], [-4.22, 2.44, 9.07], [-4.22, 2.44, 11.04], [-4.23, 2.44, 13.04], [-1.41, 0.82, 13.99], [-2.8, 1.64, 14.93], [-2.75, 1.79, 17.07], [-2.81, 3.25, 7.21], [-4.22, 4.06, 8.08], [-5.63, 4.87, 9.07], [-5.63, 4.88, 11.04], [-5.63, 0.01, 13.04], [-2.82, 3.26, 13.99], [-4.24, 4.07, 14.97], [-4.19, 4.11, 17.19], [-9.85, 0.81, 7.21], [-11.26, 1.62, 8.08], [-1.41, 2.44, 9.07], [-1.41, 2.44, 11.04], [-1.4, 2.45, 13.04], [-9.86, 0.8, 14.02], [-0.02, 1.62, 14.97], [-0.0, 1.53, 17.18], [-11.26, 3.25, 7.21], [-1.41, 4.06, 8.08], [-2.81, 4.87, 9.07], [-2.82, 4.88, 11.04], [-2.83, 0.01, 13.04], [-11.26, 3.25, 14.01], [-1.41, 4.08, 14.93], [-1.53, 4.14, 17.02], [-1.82, 0.84, 32.88], [-11.21, 0.01, 33.11], [-1.05, 2.54, 32.26], [-10.47, 1.64, 32.06], [-0.33, 4.08, 31.19], [-1.51, 1.54, 30.33], [-2.68, 3.86, 29.43], [-0.75, 3.2, 29.24], [-1.89, 0.67, 28.44], [-11.22, 4.87, 28.23], [-1.13, 2.32, 27.35], [-2.31, 4.68, 26.51], [-10.99, 0.49, 25.64], [-1.56, 1.4, 25.4], [-2.72, 3.76, 24.61], [-0.8, 3.05, 24.39], [-1.95, 0.55, 23.53], [-10.65, 1.27, 22.71], [-0.47, 3.77, 21.68], [-2.42, 4.41, 21.56], [-10.92, 0.64, 20.68], [-1.59, 1.29, 20.9], [-2.65, 3.83, 19.48], [-0.11, 4.45, 19.03], [-5.58, 2.46, 32.88], [-3.71, 1.64, 33.11], [-4.81, 4.16, 32.26], [-2.96, 3.26, 32.06], [-4.08, 0.83, 31.19], [-5.26, 3.16, 30.33], [-6.44, 0.61, 29.43], [-4.5, 4.82, 29.24], [-5.65, 2.3, 28.44], [-3.71, 1.62, 28.23], [-4.88, 3.94, 27.35], [-6.07, 1.43, 26.51], [-3.48, 2.12, 25.64], [-5.32, 3.03, 25.4], [-6.47, 0.51, 24.61], [-4.55, 4.68, 24.39], [-5.7, 2.17, 23.54], [-3.13, 2.88, 22.72], [-4.23, 0.5, 21.69], [-6.18, 1.18, 21.6], [-3.41, 2.23, 20.66], [-5.35, 2.91, 20.89], [-6.52, 0.68, 19.51], [-4.03, 1.12, 19.05], [-9.33, 4.09, 32.88], [-7.46, 3.26, 33.11], [-8.56, 0.91, 32.26], [-6.72, 0.01, 32.06], [-7.83, 2.45, 31.19], [-9.02, 4.79, 30.33], [-10.19, 2.24, 29.43], [-8.25, 1.57, 29.24], [-9.4, 3.92, 28.44], [-7.46, 3.25, 28.23], [-8.63, 0.69, 27.35], [-9.82, 3.05, 26.51], [-7.24, 3.74, 25.64], [-9.07, 4.65, 25.4], [-10.23, 2.14, 24.61], [-8.3, 1.42, 24.39], [-9.46, 3.8, 23.54], [-6.89, 4.51, 22.73], [-7.98, 2.15, 21.7], [-9.92, 2.8, 21.57], [-7.17, 3.87, 20.73], [-9.1, 4.56, 20.94], [-10.04, 2.28, 19.48], [-7.59, 2.9, 18.98]], "relaxed_positions_A": [[-7.04, 0.81, 7.21], [-8.44, 1.62, 8.08], [-9.85, 2.44, 9.07], [-9.85, 2.44, 11.04], [-9.85, 2.43, 13.05], [-7.04, 0.81, 14.02], [-8.46, 1.59, 14.99], [-8.57, 1.43, 17.15], [-8.44, 3.25, 7.21], [-9.85, 4.06, 8.08], [-11.26, 4.87, 9.07], [-0.0, 4.88, 11.04], [-11.26, 4.87, 13.04], [-8.45, 3.24, 14.03], [-9.85, 4.05, 14.99], [-9.82, 3.81, 17.14], [-4.22, 0.81, 7.21], [-5.63, 1.62, 8.08], [-7.04, 2.44, 9.07], [-7.04, 2.44, 11.04], [-7.05, 2.44, 13.05], [-4.23, 0.82, 14.02], [-5.64, 1.65, 14.99], [-5.72, 1.69, 17.15], [-5.63, 3.25, 7.21], [-7.04, 4.06, 8.08], [-8.44, 4.87, 9.07], [-8.45, 4.88, 11.04], [-8.45, 4.86, 13.05], [-5.64, 3.25, 14.01], [-7.03, 4.06, 14.97], [-6.93, 4.2, 17.09], [-1.41, 0.81, 7.21], [-2.81, 1.62, 8.08], [-4.22, 2.44, 9.07], [-4.22, 2.44, 11.04], [-4.23, 2.44, 13.04], [-1.41, 0.82, 13.99], [-2.8, 1.63, 14.95], [-2.77, 1.83, 17.08], [-2.81, 3.25, 7.21], [-4.22, 4.06, 8.08], [-5.63, 4.87, 9.07], [-5.63, 4.88, 11.04], [-5.63, 0.01, 13.05], [-2.83, 3.26, 14.0], [-4.25, 4.06, 14.98], [-4.21, 4.13, 17.17], [-9.85, 0.81, 7.21], [-11.26, 1.62, 8.08], [-1.41, 2.44, 9.07], [-1.41, 2.44, 11.04], [-1.41, 2.45, 13.04], [-9.86, 0.8, 14.02], [-0.02, 1.61, 14.98], [-0.0, 1.52, 17.17], [-11.26, 3.25, 7.21], [-1.41, 4.06, 8.08], [-2.81, 4.87, 9.07], [-2.82, 4.88, 11.04], [-2.83, 0.0, 13.04], [-11.26, 3.24, 14.02], [-1.41, 4.08, 14.94], [-1.53, 4.13, 17.04], [-1.77, 0.91, 32.86], [-11.16, 0.09, 33.1], [-1.0, 2.61, 32.25], [-10.42, 1.71, 32.05], [-0.27, 4.15, 31.18], [-1.45, 1.61, 30.31], [-2.63, 3.93, 29.42], [-0.69, 3.27, 29.23], [-1.84, 0.74, 28.43], [-11.16, 4.94, 28.21], [-1.07, 2.39, 27.34], [-2.26, 4.75, 26.5], [-10.94, 0.57, 25.62], [-1.51, 1.47, 25.39], [-2.66, 3.83, 24.6], [-0.74, 3.12, 24.37], [-1.89, 0.62, 23.52], [-10.61, 1.28, 22.73], [-0.42, 3.8, 21.7], [-2.37, 4.44, 21.54], [-10.88, 0.68, 20.7], [-1.56, 1.3, 20.81], [-2.63, 3.75, 19.47], [-0.13, 4.48, 19.05], [-5.52, 2.54, 32.86], [-3.65, 1.71, 33.1], [-4.75, 4.23, 32.25], [-2.91, 3.34, 32.05], [-4.02, 0.9, 31.18], [-5.21, 3.23, 30.31], [-6.38, 0.68, 29.42], [-4.44, 4.89, 29.23], [-5.59, 2.37, 28.43], [-3.65, 1.69, 28.21], [-4.83, 4.01, 27.34], [-6.01, 1.5, 26.5], [-3.43, 2.19, 25.62], [-5.26, 3.1, 25.39], [-6.42, 0.58, 24.6], [-4.49, 4.75, 24.37], [-5.63, 2.25, 23.51], [-3.1, 2.9, 22.73], [-4.2, 0.5, 21.76], [-6.12, 1.22, 21.61], [-3.4, 2.19, 20.68], [-5.31, 2.94, 20.78], [-6.47, 0.63, 19.55], [-3.96, 1.03, 19.06], [-9.28, 4.16, 32.86], [-7.4, 3.34, 33.1], [-8.51, 0.98, 32.25], [-6.66, 0.08, 32.05], [-7.78, 2.53, 31.18], [-8.96, 4.86, 30.31], [-10.14, 2.31, 29.42], [-8.2, 1.64, 29.23], [-9.34, 4.0, 28.43], [-7.41, 3.32, 28.21], [-8.58, 0.76, 27.34], [-9.77, 3.12, 26.5], [-7.18, 3.82, 25.62], [-9.02, 4.72, 25.39], [-10.17, 2.21, 24.6], [-8.25, 1.5, 24.37], [-9.4, 3.88, 23.51], [-6.86, 4.51, 22.74], [-7.95, 2.13, 21.73], [-9.86, 2.87, 21.58], [-7.16, 3.85, 20.73], [-9.06, 4.62, 20.83], [-10.09, 2.29, 19.48], [-7.6, 2.84, 18.99]], "largest_force_eV_per_A": 0.054}, "run_times": ["structure search with the learned potential PET-MAD and D3 (136 atoms): 543 s on 16 vCPUs (AMD EPYC).", "r²SCAN+rVV10 relaxation of a slab in our DFT code, 5 runs (64 to 136 atoms): 138 to 1,574 s each on 16 vCPUs (Intel Xeon).", "r²SCAN+rVV10 single point of a slab in our DFT code, 2 runs (136 atoms): 249 to 340 s each on 60 vCPUs (AMD EPYC, Intel Xeon).", "r²SCAN+rVV10 single point of a slab in our DFT code, 3 runs (64 to 72 atoms): 139 to 225 s each on 16 vCPUs (Intel Xeon)."]}